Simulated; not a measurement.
{"formula": "TiNb3O6", "space_group": "R-3", "property": "core-level binding energy in X-ray photoemission", "of": {"line": "O 1s"}, "method": {"name": "r²SCAN+U (U = 1.4 eV on Ti) without the valence electrons' spin–orbit coupling, with a core electron taken out of one atom in a supercell of 80 atoms, and the valence electrons relaxed (ΔSCF)", "program": "dft", "known_error": "We have set no line with a U against a measurement. Without one, r²SCAN's own energies in crystals with a gap were usually too high, by up to 1.3 eV for a 1s line and 3.8 for others."}, "notes": ["The hole leaves the supercell charged. The DFT code adds 0.22 eV for its periodic images, with the electrons' permittivity of 8.6 to 9.7 that it gives in r²SCAN.", "Counted from the valence band's top, an energy tells as much of that top as of the atom's charge, and a spectrum that is counted from the Fermi level would lie higher.", "The sites of O are numbered as the structure lists them, and a value without a site is the mean over its atoms.", "The energies are the calculation's own, with no measured line to set their scale. In the supercell, the DFT code's search for a lower state of the electrons was off. Satellites, vibrations and surfaces are left out.", "The remaining notes are on the crystal's structure and ground state.", "In our tests on oxides, the gap in r²SCAN with a U missed measured ones by 0.5 eV on average, and was about as often too wide as too narrow."], "values": {"binding_energy_from_the_valence_band_top_eV": 530.33, "binding_energy_from_the_valence_band_top_by_site_eV": {"O1": 530.35, "O2": 530.32}, "counted_from": "the valence band's top"}, "structure": {"cell": {"a": 7.934, "c": 14.419}, "sites": [["Ti", "6c", 0, 0, 0.2265], ["Nb", "18f", 0.0213, 0.2168, 0.4223], ["O", "18f", 0.027, 0.2062, 0.6733], ["O", "18f", 0.0771, 0.2376, 0.1665]], "relaxed_in": "r²SCAN+U (U = 1.4 eV on Ti)", "starting_structure": "a calculated one from the Materials Project"}, "ground_state": {"method": "r²SCAN+U", "program": "dft", "energy_above_hull_meV_per_atom": 0, "magnetic_order": "none"}, "notes_on_the_results": {"notes": ["The same calculation in plain r²SCAN gives a mean of 530.31 eV."]}, "run_times": {"this_property": ["r²SCAN+U single point (20 atoms, 32 k-points): 8 s on 4 vCPUs (AMD EPYC).", "r²SCAN DFPT permittivity and Born charges with their ground state (20 atoms, 162 k-points, 162-point k-mesh for the density and further k-points of its own for the field's response): 22 s on 16 vCPUs (AMD EPYC).", "pydefect, image-charge correction: 2 s on 4 vCPUs (AMD EPYC).", "r²SCAN+U ΔSCF core-level binding energy from a ground state and a spin-polarised core-hole run, 2 runs (80 atoms, 2×2×2 k-mesh): 1.7 to 1.9 min each on 16 vCPUs (AMD EPYC).", "r²SCAN single point (20 atoms, 32 k-points): 8 s on 4 vCPUs (AMD EPYC).", "r²SCAN ΔSCF core-level binding energy from a ground state and a spin-polarised core-hole run, 2 runs (80 atoms, 2×2×2 k-mesh): 2.2 min each on 16 vCPUs (AMD EPYC).", "Together these used 2.3 vCPU-hours."]}}